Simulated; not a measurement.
{"formula": "Cs2NaYbBr6", "space_group": "Fm-3m", "property": "relaxed structure and formation energy", "method": {"name": "r²SCAN+rVV10", "program": "dft", "known_error": "On compounds with a large volume per atom in our tests, it missed measured formation enthalpies by 0.06 eV per atom and volumes by 1.7% on average. Its competing phases and elements may have used any of our builds. Put on one zero, their energies agreed within 0.13 meV per atom in nine of ten, but about one magnetic run in fifty ended in another state."}, "notes": ["A learned potential took the relaxation's first steps, and DFT finished it. No distortion of lower symmetry was looked for, except any that an order of spins or orbitals brings, so the crystal may be unstable against one.", "The values with spin–orbit coupling rest on a further run, with no atom moved and the spins started along c. All the others leave it out.", "The hull is built from a list of measured and predicted phases of these elements, in the same method. Most of those were relaxed by a learned potential and then loosely by DFT, which in a few left the potential's cell as it was.", "The formation energy is relative to bcc Cs, bcc Na, fcc Yb and solid Br₂.", "Our list of phases has no other structure of this formula, so none was compared.", "r²SCAN binds trivalent Yb too weakly, by about 0.6 eV for each Yb atom beyond its usual error, and divalent YbCl₂ by 0.4, in our tests against measurement. It also puts Yb's filled 4f levels too high, which narrows the gap of a compound of divalent Yb or closes it.", "Its gap is called direct or indirect in the zone of the magnetic cell, which is twice as large as the crystal's primitive cell and folds its bands.", "Beside the open 4f shell of trivalent Ce, Eu or Yb, the gap in r²SCAN+rVV10 usually opens at the 4f levels, and was 4 to 8 times too narrow in our tests on five oxides.", "r²SCAN+rVV10 can choose the wrong magnetic order, or give one to a crystal that really has none."], "caution": "Some of these results are doubtful; see the notes after them.", "structure": {"cell": {"a": 11.147}, "sites": [["Cs", "8c", 0.25, 0.25, 0.25], ["Na", "4a", 0, 0, 0], ["Yb", "4b", 0.5, 0.5, 0.5], ["Br", "24e", 0.2546, 0, 0]], "relaxed_in": "r²SCAN+rVV10", "before_relaxation": {"source": "a guess, made by putting other elements into another crystal's structure, and relaxing or resizing it with learned potentials", "space_group": "Fm-3m", "cell": {"a": 11.237}, "sites": [["Cs", "8c", 0.25, 0.25, 0.25], ["Na", "4a", 0, 0, 0], ["Yb", "4b", 0.5, 0.5, 0.5], ["Br", "24e", 0.2552, 0, 0]]}}, "values": {"formation_energy_eV_per_atom": -1.999, "energy_above_hull_meV_per_atom": 0, "cohesive_energy_eV_per_atom": 3.38, "band_gap_eV": 0.3, "gap_is_direct": false, "least_direct_gap_eV": 0.34, "density_g_per_cm3": 4.51, "volume_Å3_per_atom": 34.63, "magnetic_order": "antiferromagnetic", "kind_of_order_is_decided_in_this_method": true, "net_moment_μB_per_formula_unit": 0.0, "formation_energy_with_spin_orbit_eV_per_atom": -2.006, "band_gap_with_spin_orbit_eV": 0.25, "dimensions_of_bonding": 3, "is_polar": false, "nearest_neighbours_Å": {"Yb–Br": 2.73, "Na–Br": 2.84, "Cs–Br": 3.94}, "neighbours": {"Cs": "12 Br at 3.94 Å [CsBr₁₂ cuboctahedron]", "Na": "6 Br at 2.84 Å [NaBr₆ octahedron]", "Yb": "6 Br at 2.73 Å [YbBr₆ octahedron]", "Br": "1 Yb at 2.73 Å, 1 Na at 2.84 Å and 4 Cs at 3.94 Å"}, "lowest_mixture_of_other_formulas": [{"formula": "Cs3Yb2Br9", "space_group": "R-3c", "share_of_atoms": 0.467, "formation_energy_eV_per_atom": -2.019, "structure_is_by_analogy": true}, {"formula": "Cs3YbBr6", "space_group": "P4_2/m", "share_of_atoms": 0.333, "formation_energy_eV_per_atom": -2.053, "structure_is_by_analogy": true}, {"formula": "NaBr", "space_group": "Fm-3m", "share_of_atoms": 0.2, "formation_energy_eV_per_atom": -1.8, "structure_is_from": "the Materials Project"}], "energy_above_that_mixture_meV_per_atom": -12}, "notes_on_the_results": {"notes": ["Through its 6 Br, Na shares corners with 6 Yb. Through its 6 Br, Yb shares corners with 6 Na. That count leaves out Cs.", "The relaxed crystal is itself among the listed phases, one built by analogy with a form of Cs₂NaYBr₆.", "A distortion to a lower symmetry strains the crystal by up to 0.9%, which is averaged out in the structure that is given.", "Spin–orbit coupling changes the gap by at most a third, and on average narrows the direct gaps by under a third of the least one, so the bands are taken not to be inverted by it."]}, "run_times": {"relaxation_and_ground_state": ["The learned potential PET-MAD, first guess at the structure, which DFT may not use (10 atoms): 11 s on 4 vCPUs (Intel Xeon).", "r²SCAN+rVV10 single point, 9 runs (10 atoms): from 25 s (5×5×5 k-mesh, light settings) to 65 s (3×3×3 k-mesh, spin-polarised) on 4 vCPUs (Intel Xeon), summing to 6.6 min.", "r²SCAN+rVV10 single point, 4 runs (spin-polarised): from 15 s (20 atoms, 64 k-points, light settings) to 88 s (20 atoms, 150 k-points) on 16 vCPUs, summing to 2.9 min.", "r²SCAN+rVV10 relaxation, 2 runs (spin-polarised): 47 s (10 atoms, 5×5×5 k-mesh, 6 steps) and 89 s (20 atoms, 64 k-points, 4 steps) on 16 vCPUs.", "r²SCAN+rVV10 single point, 3 runs (10 atoms, spin-polarised, light settings): from 16 s (108 k-points) to 27 s (98 k-points) on 4 vCPUs (Intel Xeon), summing to 63 s.", "r²SCAN+rVV10 single point, 4 runs (spin-polarised): from 5 s (10 atoms, 128 k-points, light settings) to 21 s (20 atoms, 64 k-points, light settings) on 16 vCPUs, summing to 46 s.", "r²SCAN+rVV10 relaxation, 2 runs (10 atoms, spin-polarised): 6 s (5×5×5 k-mesh, 2 steps) and 26 s (4×4×4 k-mesh, 6 steps) on 16 vCPUs.", "r²SCAN+rVV10 single point with band energies, 4 runs (20 atoms, spin-polarised): from 13 s (64 k-points, bands at 19 k-points) to 38 s (64 k-points, bands at 29 k-points) on 16 vCPUs, summing to 1.9 min.", "r²SCAN+rVV10+SOC single point with band energies, 2 runs (20 atoms, 25 k-points): 29 s (bands at 9 k-points) and 32 s (with a search for the band edges over many further k-points) on 16 vCPUs (AMD EPYC).", "Together these used 3.0 vCPU-hours."]}}